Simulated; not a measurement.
{"formula": "MgPt5Zn4", "space_group": "P4/mmm", "property": "plasma frequency and Fermi velocity", "method": {"name": "r²SCAN", "program": "The DFT code and BoltzTraP2 26.3.1", "known_error": "In our tests on 28 metals, its plasma frequencies missed the measured ones by 13% in the median and were mostly too high, most of all in the magnets Fe and FeSn, at 1.7 and 2.6 times the measured."}, "notes": ["BoltzTraP2 interpolated the bands from 162 irreducible k-points. The sums over the Fermi surface are at 300 K, without spin–orbit coupling. The plasma frequency is Drude's, unscreened. All electrons are taken to have one mean free path λ, which isn't calculated. Correlations that make electrons heavier are left out."], "values": {"plasma_frequency_eV": 6.81, "rms_fermi_velocity_1e5_m_per_s": 11.2, "resistivity_times_mean_free_path_1e-16_ohm_m2": 12.7, "lowest_plasma_frequency_eV": 6.67, "highest_plasma_frequency_eV": 6.87, "resistivity_times_mean_free_path_along_best_axis_1e-16_ohm_m2": 12.3, "resistivity_times_mean_free_path_along_worst_axis_1e-16_ohm_m2": 13.6}, "structure": {"cell": {"a": 2.877, "c": 17.393}, "sites": [["Mg", "1a", 0, 0, 0], ["Pt", "1d", 0.5, 0.5, 0.5], ["Pt", "2h", 0.5, 0.5, 0.1069], ["Pt", "2h", 0.5, 0.5, 0.3026], ["Zn", "2g", 0, 0, 0.2043], ["Zn", "2g", 0, 0, 0.4013]], "relaxed_in": "r²SCAN", "starting_structure": "a calculated one from the Alexandria database"}, "ground_state": {"method": "r²SCAN", "program": "dft", "energy_above_hull_meV_per_atom": 6, "magnetic_order": "none"}, "notes_on_the_results": {"notes": ["The plasma frequency is 6.87 eV in the ab plane and 6.67 along c, with a root mean square of 6.81. On their own k-mesh, these sums have 0.21 states per eV and atom at the Fermi level.", "The resistivity times λ is 12.3 × 10⁻¹⁶ Ω m² in the ab plane and 13.6 along c, with a harmonic mean of 12.7."]}, "run_times": {"this_property": ["r²SCAN single point with band energies (10 atoms, 392 k-points, bands at 70 k-points): 20 s on 4 vCPUs (AMD EPYC).", "r²SCAN single point with band energies, 2 runs (10 atoms, 392 k-points): 9 s (bands at 162 k-points) and 19 s (bands at 320 k-points) on 16 vCPUs (AMD EPYC).", "BoltzTraP2, band interpolation and Boltzmann transport, 2 runs (10 atoms, 13 bands): 18 s (70 irreducible k-points) and 18 s (162 irreducible k-points) on 4 vCPUs (AMD EPYC).", "Together these used 11 vCPU-minutes."]}}